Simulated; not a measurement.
{"formula": "Ag2InAlTe4", "space_group": "I-4", "property": "shifts of the vibrations at Γ with pressure", "method": {"name": "harmonic modes at Γ, from force constants by displacements in r²SCAN+rVV10, in cells with 2% less and more volume, with the shape and atoms relaxed", "program": "The DFT code, with our own scripts for the modes and their slopes", "known_error": "In our tests on 14 insulators without moments, half of 62 measured slopes, all under 10 cm⁻¹ per GPa, were met within 0.4, and nine in ten within 1.1."}, "notes": ["A Grüneisen parameter is −d ln ν/d ln V, and a slope is that times the frequency over the bulk modulus, both at zero pressure and 0 K.", "Under 50 cm⁻¹ neither a Grüneisen parameter nor a slope counts as a value, since a small error in the forces can change them much.", "In our tests, two codes' Grüneisen parameters differed by up to 0.15 for lines above 170 cm⁻¹, and mostly by up to 0.4 for those from 90 to 150, and none under 90 was compared. For a line near 90 cm⁻¹ that pressure softens fast, they were −5.9 and −4.4.", "Polar modes are taken at their transverse frequencies.", "The values leave out spin–orbit coupling.", "The remaining notes are on the crystal's structure and ground state.", "r²SCAN+rVV10 puts Cu's and Ag's filled d levels too high, so such a compound's gap is typically 0.6 to 1.1 eV too narrow, and can close.", "With spin–orbit coupling a gap in r²SCAN+rVV10 is usually too narrow, so it needn't be nearer the real one than the gap without."], "values": {"highest_mode_slope_cm-1_per_GPa": 8.6, "highest_mode_gruneisen_parameter": 1.33, "least_gruneisen_parameter_of_modes_from_50_cm-1": -0.8, "modes": [{"frequency_cm-1": 27, "symmetry": "E", "allowed_in": "Raman and infrared", "gruneisen_parameter": null, "slope_cm-1_per_GPa": null, "kinetic_energy_and_motion": "Ag 53%, Te 41%"}, {"frequency_cm-1": 48, "symmetry": "B", "allowed_in": "Raman and infrared", "gruneisen_parameter": null, "slope_cm-1_per_GPa": null, "kinetic_energy_and_motion": "Ag 37%, Te 35%, In 26%"}, {"frequency_cm-1": 55, "symmetry": "B", "allowed_in": "Raman and infrared", "gruneisen_parameter": -0.1, "slope_cm-1_per_GPa": -0.1, "kinetic_energy_and_motion": "Ag 64%, Te 31%"}, {"frequency_cm-1": 61, "symmetry": "E", "allowed_in": "Raman and infrared", "gruneisen_parameter": -0.8, "slope_cm-1_per_GPa": -1.0, "kinetic_energy_and_motion": "Te 49%, In 24%, Ag 21%"}, {"frequency_cm-1": 112, "symmetry": "E", "allowed_in": "Raman and infrared", "gruneisen_parameter": 2.4, "slope_cm-1_per_GPa": 5.6, "kinetic_energy_and_motion": "Ag 61%, Te 30%; stretches Ag–Te"}, {"frequency_cm-1": 121, "symmetry": "A", "allowed_in": "Raman", "gruneisen_parameter": 1.8, "slope_cm-1_per_GPa": 4.6, "kinetic_energy_and_motion": "Te 100%; stretches Ag–Te"}, {"frequency_cm-1": 126, "symmetry": "B", "allowed_in": "Raman and infrared", "gruneisen_parameter": 1.8, "slope_cm-1_per_GPa": 4.7, "kinetic_energy_and_motion": "Te 47%, Ag 39%; stretches Ag–Te"}, {"frequency_cm-1": 126, "symmetry": "A", "allowed_in": "Raman", "gruneisen_parameter": 1.5, "slope_cm-1_per_GPa": 4.1, "kinetic_energy_and_motion": "Te 100%"}, {"frequency_cm-1": 131, "symmetry": "B", "allowed_in": "Raman and infrared", "gruneisen_parameter": 2.2, "slope_cm-1_per_GPa": 6.1, "kinetic_energy_and_motion": "Te 62%, Ag 34%; stretches Ag–Te"}, {"frequency_cm-1": 136, "symmetry": "E", "allowed_in": "Raman and infrared", "gruneisen_parameter": 2.5, "slope_cm-1_per_GPa": 7.2, "kinetic_energy_and_motion": "Te 60%, Ag 39%; stretches Ag–Te"}, {"frequency_cm-1": 143, "symmetry": "A", "allowed_in": "Raman", "gruneisen_parameter": 1.3, "slope_cm-1_per_GPa": 3.9, "kinetic_energy_and_motion": "Te 100%"}, {"frequency_cm-1": 168, "symmetry": "E", "allowed_in": "Raman and infrared", "gruneisen_parameter": 1.5, "slope_cm-1_per_GPa": 5.4, "kinetic_energy_and_motion": "In 50%, Te 49%"}, {"frequency_cm-1": 172, "symmetry": "B", "allowed_in": "Raman and infrared", "gruneisen_parameter": 1.55, "slope_cm-1_per_GPa": 5.7, "kinetic_energy_and_motion": "Te 55%, In 44%"}, {"frequency_cm-1": 297, "symmetry": "B", "allowed_in": "Raman and infrared", "gruneisen_parameter": 1.26, "slope_cm-1_per_GPa": 7.9, "kinetic_energy_and_motion": "Al 88%; stretches Al–Te"}, {"frequency_cm-1": 303, "symmetry": "E", "allowed_in": "Raman and infrared", "gruneisen_parameter": 1.33, "slope_cm-1_per_GPa": 8.6, "kinetic_energy_and_motion": "Al 88%; stretches Al–Te"}], "bulk_modulus_GPa": 47, "percent_change_of_axes_for_1_percent_of_volume": {"a": 0.33, "c": 0.34}}, "structure": {"cell": {"a": 6.407, "c": 12.401}, "sites": [["Ag", "2a", 0, 0, 0], ["Ag", "2c", 0, 0.5, 0.25], ["In", "2b", 0, 0, 0.5], ["Al", "2d", 0, 0.5, 0.75], ["Te", "8g", 0.2374, 0.2584, 0.8693]], "relaxed_in": "r²SCAN+rVV10", "starting_structure": "a calculated one, made by putting other elements into a structure from the Materials Project or the Crystallography Open Database and relaxing it with the learned potential PET-OMat"}, "ground_state": {"method": "r²SCAN+rVV10", "program": "dft", "energy_above_hull_meV_per_atom": 0, "magnetic_order": "none"}, "notes_on_the_results": {"notes": ["A separate calculation of its harmonic spectrum, by frozen waves, found no imaginary mode at its own wavevectors."]}, "run_times": {"this_property": ["r²SCAN+rVV10 relaxation in a fixed cell, 5 runs (8 atoms, 144 k-points): from 10 s (2 steps) to 13 s (3 steps) on 16 vCPUs (AMD EPYC), summing to 57 s.", "r²SCAN+rVV10 finite-difference Γ-point phonons with their ground state, 4 runs (8 atoms): from 91 s (5×5×5 k-mesh) to 5.5 min (432 k-points) on 16 vCPUs, summing to 15 min.", "Together these used 4.3 vCPU-hours."]}}